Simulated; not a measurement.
{"formula": "WTe1.933S0.067", "space_group": "P6_3/mmc", "property": "random alloy", "of": {"alloy": "W(Te1-xSx)2", "x": 0.033}, "method": {"name": "r²SCAN+rVV10 on a special quasirandom cell of 90 atoms, at 0 K and without the entropy of mixing; the gap is HSE06's without spin–orbit coupling, self-consistent on one k-point, plus what a dense mesh adds in the end members, and with degenerate band edges averaged", "program": "The DFT code, and icet 4.0 for the arrangement", "known_error": "In our tests on 150 semiconductors to which it gave 1 to 4 eV, HSE06 missed the measured gap by 0.3 eV on average, and was up to about 1 eV too narrow in ionic ones."}, "notes": ["The gap with spin–orbit coupling is HSE06's, less the 0.19 eV that the coupling takes from the end members' gaps in r²SCAN+rVV10, in proportion.", "In our tests two codes' mixing energies differed by up to 1.3 meV per atom, which here would be 0.06 eV in the interaction parameter.", "The cell holds only 2 S atoms, so it is a rough stand-in for a random alloy, above all for the bowing.", "The distances are means over each shared site's 3 nearest atoms.", "The formation energy is relative to bcc W, trigonal Te and orthorhombic S₈.", "Coordinates of k are in the reciprocal axes of the conventional cell."], "values": {"band_gap_eV": 1.26, "band_gap_with_spin_orbit_eV": 1.07, "gap_type": "indirect", "valence_top_at": "K", "conduction_bottom_at": "near k = (0.2, 0.19, 0)", "least_direct_gap_eV": 1.37, "bowing_at_this_x_eV": 0.58, "end_members_gaps_in_this_structure_eV": {"WTe2": 1.24, "WS2": 1.63}, "mixing_energy_meV_per_atom": 4.2, "interaction_parameter_eV_per_shared_site": 0.197, "formation_energy_eV_per_atom": -0.108, "density_g_per_cm3": 9.39, "volume_Å3_per_atom": 25.5, "volume_above_vegards_law_percent": 0.3, "mean_nearest_neighbour_distances_Å": {"W–Te": 2.72, "W–S": 2.41}}, "structure": {"cell": {"a": 3.525, "c": 14.217}, "sites": [["W", "2c", "1/3", "2/3", 0.25], [{"Te": 0.967, "S": 0.033}, "4f", "1/3", "2/3", 0.6239]], "relaxed_in": "r²SCAN+rVV10", "starting_structure": "one between the relaxed WTe2 and WS2, both begun in the structure of WTe2, which is a calculated one from the Materials Project"}, "ground_state": {"method": "r²SCAN+rVV10", "program": "dft", "energy_above_hull_meV_per_atom": 34}, "notes_on_the_results": {"notes": ["The bowing is of the gap from K to near k = (0.2, 0.19, 0), which is 1.24 eV in WTe2 and 2.21 in WS2.", "Among measured and predicted phases the hull is of WTe2 (Pmn2_1) and WS2 (P6_3/mmc), and lies 30 meV per atom below the end members in this structure, from which the mixing energy is taken.", "The structure is the supercell's average, in WTe2's symmetry, and the atoms lie up to 0.37 Å from its sites. A learned potential took the relaxation's first steps, and DFT finished it."]}, "run_times": {"this_property": ["r²SCAN+rVV10 single point, 2 runs (6 atoms): 9 s (72 k-points) and 11 s (98 k-points, spin-polarised) on 4 vCPUs (AMD EPYC).", "r²SCAN+rVV10 relaxation, 2 runs (6 atoms): 14 s (363 k-points, 4 steps) and 15 s (98 k-points, 7 steps) on 4 vCPUs (AMD EPYC).", "r²SCAN+rVV10 single point with band energies, 3 runs (6 atoms, 98 k-points): from 8 s (bands at 14 k-points) to 13 s (bands at 53 k-points) on 4 vCPUs (AMD EPYC), summing to 31 s.", "r²SCAN+rVV10+SOC single point with band energies (6 atoms, 72 k-points, bands at 9 k-points): 20 s on 4 vCPUs (AMD EPYC).", "r²SCAN+rVV10+SOC single point with band energies (6 atoms, 72 k-points, with a search for the band edges over many further k-points): 5 s on 16 vCPUs (AMD EPYC).", "The learned potential PET-MAD, first guess at the structure, which DFT may not use (6 atoms): 12 s on 4 vCPUs (Intel Xeon).", "r²SCAN+rVV10 single point, 4 runs (6 atoms): from 7 s to 12 s (both of those: 120 k-points) on 4 vCPUs (Intel Xeon), summing to 38 s.", "r²SCAN+rVV10 relaxation, 4 runs (6 atoms): from 6 s (72 k-points, 5 steps) to 14 s (432 k-points, 4 steps) on 4 vCPUs (Intel Xeon), summing to 44 s.", "r²SCAN+rVV10 relaxation (90 atoms, 2×2×2 k-mesh, 7 steps): 8.5 min on 16 vCPUs (Intel Xeon).", "r²SCAN+rVV10 single point with band energies, 5 runs (6 atoms): from 4 s (15 k-points, bands at 3 k-points) to 9 s (98 k-points, bands at 79 k-points) on 4 vCPUs (Intel Xeon), summing to 30 s.", "r²SCAN+rVV10 single point with band energies (90 atoms, 1 k-point, bands at 8 k-points): 3.2 min on 16 vCPUs (Intel Xeon).", "The learned potential PET-MAD, relaxations of the shaken end members, with the choice of their supercell (90 atoms): 29 s on 4 vCPUs (Intel Xeon).", "HSE06 single point with band energies, 4 runs (6 atoms, bands at 3 k-points): from 18 s to 29 s (both of those: 15 k-points) on 16 vCPUs (Intel Xeon), summing to 96 s.", "icet and the learned potential PET-MAD, search for a special quasirandom structure, and its relaxation to start DFT from (90 atoms): 54 s on 4 vCPUs (Intel Xeon).", "r²SCAN+rVV10+SOC single point with band energies, 2 runs (6 atoms, 15 k-points, bands at 3 k-points): 8 to 13 s each on 4 vCPUs (Intel Xeon).", "HSE06 single point with unfolded bands (90 atoms, 1 k-point, bands at 3 k-points): 55 min on 32 vCPUs (Intel Xeon).", "Together these used 33 vCPU-hours.", "Of these, the runs added for a random alloy's supercell (methods run: r²SCAN+rVV10, a learned potential, HSE06, r²SCAN+rVV10+SOC) used 33 vCPU-hours.", "A calculation may also rest on runs that weren't added for it.", "Its runs, timed or not, include those on its pure end members."]}}